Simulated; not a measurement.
{"formula": "RbKMg2Bi2", "space_group": "P4mm", "property": "spin–orbit splittings at the band edges", "method": {"name": "r²SCAN with spin–orbit coupling", "program": "dft", "known_error": "In our tests on 11 semiconductors with no atom heavier than tellurium, r²SCAN's split-off energies were typically 5% under the measured ones (in Carrier and Wei, arXiv:cond-mat/0403409), while its gaps are usually too narrow, and its spin splittings have had only one test against measurement (Sakano et al., arXiv:1205.3005)."}, "notes": ["The bands, and so the gap, were made self-consistent with spin–orbit coupling, with no atom moved.", "The remaining notes are on the crystal's structure and ground state.", "The ground state's two gaps alone don't show whether spin–orbit coupling has inverted the bands.", "Without spin–orbit coupling, the gap in r²SCAN+rVV10 of a compound of Pb, Bi or Po can be far wider than the real one, as it is in PbTe and Bi₂Te₃.", "With spin–orbit coupling a gap in r²SCAN+rVV10 is usually too narrow, unless the bands are inverted, so it needn't be nearer the real one than the gap without."], "caution": "Some of these results are doubtful; see the notes after them.", "values": {"r²SCAN_gap_without_the_coupling_eV": 0.94, "r²SCAN_gap_with_the_coupling_eV": 0.4, "valence_top_at": "Z", "conduction_bottom_at": "Γ", "valence_spin_splitting_meV": 0, "valence_spin_splitting_coefficient_α_eV_Å": "under 0.05", "conduction_spin_splitting_meV": 0, "conduction_spin_splitting_coefficient_α_eV_Å": "under 0.05"}, "structure": {"cell": {"a": 4.909, "c": 8.512}, "sites": [["Rb", "1a", 0, 0, 0], ["K", "1b", 0.5, 0.5, 0.2996], ["Mg", "2c", 0.5, 0, 0.6439], ["Bi", "1a", 0, 0, 0.4426], ["Bi", "1b", 0.5, 0.5, 0.8436]], "relaxed_in": "r²SCAN+rVV10", "starting_structure": "a calculated one from the Open Quantum Materials Database"}, "ground_state": {"method": "r²SCAN+rVV10", "program": "dft", "energy_above_hull_meV_per_atom": 3, "magnetic_order": "none"}, "notes_on_the_results": {"notes": ["In so narrow a gap the coupling may have inverted the bands, which this calculation doesn't check.", "Without the coupling, neither edge is a threefold level that lies clear of the other bands, so no split-off energy is given.", "Spins at the valence edge: the band's two branches lie within 1 meV of each other. Near Z they have no splitting that is linear in k, or one with a coefficient under 0.05 eV Å.", "Spins at the conduction edge: the band's two branches lie within 1 meV of each other. Near Γ they have no splitting that is linear in k, or one with a coefficient under 0.05 eV Å. The fit gives about 0.012, which is too small to be resolved here."]}, "run_times": {"this_property": ["r²SCAN single point, 2 runs (6 atoms): 8 s (75 k-points) and 14 s (192 k-points) on 4 vCPUs (Intel Xeon).", "r²SCAN single point with band energies, 6 runs (6 atoms, 128 k-points): from 5 s (bands at 6 k-points) to 22 s (bands at 73 k-points) on 4 vCPUs, summing to 71 s.", "r²SCAN+SOC single point with band energies (6 atoms, 72 k-points, with a search for the band edges over many further k-points): 12 s on 16 vCPUs (AMD EPYC).", "Together these used 9.4 vCPU-minutes."]}}